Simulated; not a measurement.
{"formula": "La2Th2O7", "space_group": "P-4m2", "property": "effective masses", "method": {"name": "r²SCAN without spin–orbit coupling or phonons, as the bare bands' conductivity masses, averaged over each edge's carriers at 300 K", "program": "The DFT code and BoltzTraP2 26.3.1"}, "notes": ["A carrier's mass is the harmonic mean over directions.", "The distance to the next band is the least at one k-point, among the states within 0.1 eV of the edge.", "In reality an actinide's 5f bands are much changed by spin–orbit coupling and by correlation, which are left out, so the figures for any edge that is made of them are only a rough guide.", "The remaining notes are on the crystal's structure and ground state.", "The gap in r²SCAN is typically 20 to 30% too narrow, by our tests."], "caution": "Some of these results are doubtful; see the notes after them.", "values": {"electron_mass_mₑ": 0.93, "electron_masses_by_direction_mₑ": {"in the ab plane": 0.71, "along c": 2.5}, "electron_density_of_states_mass_mₑ": 0.95, "effective_density_of_conduction_states_at_300_K_per_cm3": 2.3e+19, "conduction_bottom_at": "Γ", "distance_to_the_next_conduction_band_eV": 1.24, "hole_mass_mₑ": 4.1, "hole_masses_by_direction_mₑ": {"in the ab plane": 4.7, "along c": 3.3}, "hole_density_of_states_mass_mₑ": 11, "effective_density_of_valence_states_at_300_K_per_cm3": 9.5e+20, "valence_top_at": "X", "distance_to_the_next_valence_band_eV": 0.0}, "structure": {"cell": {"a": 3.977, "c": 11.427}, "sites": [["La", "2g", 0, 0.5, 0.3579], ["Th", "2g", 0, 0.5, 0.8776], ["O", "1a", 0, 0, 0], ["O", "1b", 0.5, 0.5, 0], ["O", "1c", 0.5, 0.5, 0.5], ["O", "2e", 0, 0, 0.2529], ["O", "2f", 0.5, 0.5, 0.237]], "relaxed_in": "r²SCAN", "starting_structure": "a calculated one from the Materials Project"}, "ground_state": {"method": "r²SCAN", "program": "dft", "energy_above_hull_meV_per_atom": 61, "magnetic_order": "none"}, "notes_on_the_results": {"notes": ["The remaining notes are on the crystal's structure and ground state.", "Learned potentials relaxed some other structures of this formula and put them higher, and DFT didn't calculate them, so one may still be lower."], "on_the_method": {"known_error": "We have no test on bands as narrow as its holes', whose masses depend strongly on the functional, and whose real carriers often hop as small polarons."}}, "run_times": {"this_property": ["r²SCAN single point with band energies (11 atoms, 50 k-points, bands at 44 k-points): 15 s on 4 vCPUs (Intel Xeon).", "r²SCAN single point with band energies, 4 runs (11 atoms, 50 k-points): from 17 s (bands at 227 k-points) to 29 s (bands at 256 k-points) on 16 vCPUs (Intel Xeon), summing to 97 s.", "BoltzTraP2, band interpolation and Boltzmann transport (11 atoms, 6 bands, 487 irreducible k-points): 5 s on 4 vCPUs (Intel Xeon).", "Together these used 27 vCPU-minutes."]}}